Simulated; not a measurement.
{"formula": "Na2CmF6", "space_group": "P-3", "property": "magnetic ordering temperature, exchange couplings and magnons", "method": {"name": "r²SCAN fit to collinear orders' energies, with a classical Monte Carlo", "program": "The DFT code and UppASD 6.0.2", "known_error": "Our tests had too few crystals with such spins to give its error."}, "notes": ["The couplings are from the energies of collinear orders, with the relaxed crystal held. 12 runs were made, in cells of up to 36 atoms. The k-meshes have 48 to 100 points.", "The Curie–Weiss temperature is much rougher than an ordering temperature, and can have the wrong sign where couplings compete.", "With the same couplings, quantum spins S would have mean-field and Curie–Weiss temperatures (S + 1)/S times as large as these classical ones.", "The remaining notes are on the crystal's structure and ground state.", "Nearly all the compounds of Cm from which the hull is built are copies of like elements' compounds, so a missing competing phase is likelier than usual.", "A partly filled 5f shell has several states in r²SCAN, and a calculation can end in one that is up to 0.1 eV per atom above the lowest, with another gap and another ranking of the magnetic orders.", "The ground state's moments on curium are the spins alone, without the orbital moments that spin–orbit coupling brings. The real moments on curium, and their order, may be quite different, or they may vanish.", "r²SCAN puts the filled 5f levels of curium too high and the empty ones too low, so the real gap may be much wider than r²SCAN's, as it was by 1.5 to 2 eV in our tests of three dioxides.", "r²SCAN can choose the wrong magnetic order, or give one to a crystal that really has none."], "values": {"curie_temperature_K": null}, "structure": {"cell": {"a": 6.021, "c": 7.085}, "sites": [["Na", "1a", 0, 0, 0], ["Na", "1b", 0, 0, 0.5], ["Na", "2d", "1/3", "2/3", 0.1335], ["Cm", "2d", "1/3", "2/3", 0.6474], ["F", "6g", 0.0723, 0.3879, 0.391], ["F", "6g", 0.0847, 0.3781, 0.8529]], "relaxed_in": "r²SCAN", "starting_structure": "a guess, made by putting other elements into another crystal's structure, with its cell estimated from like compounds, by learned potentials and a fit to DFT's volumes"}, "ground_state": {"method": "r²SCAN", "program": "dft", "energy_above_hull_meV_per_atom": 0, "magnetic_order": "ferromagnetic"}, "notes_on_the_results": {"notes": ["Because of the f moments of Cm, none of the figures below is given as a value.", "They are fitted to E = −Σ J e·e over pairs of unit vectors, so a positive J favours parallel spins. There are 5 couplings, out to 7.3 Å, which take in those of longer bonds. Of the couplings, 2 are too small to tell from none, and taken as none. The fit misses the energies by 0.04 meV per spin, where those energies span 11 meV per spin. The spins are Cm 6.0 μB, by the orders' net moments. Spin–orbit coupling is left out, and the functional describes the f moments of Cm badly, so what follows may be far from the truth.", "The chief couplings in meV, each with the first atom's number of such neighbours: Cm–Cm +2.39 (3 at 4.06 Å), +0.14 (6 at 6.02 Å), +1.37 (3 at 6.09 Å).", "All of one atom's couplings add up to: Cm +12.1 meV.", "In the model this order is stable against every small turn, so no spiral, canting or other order lies lower.", "In a classical Monte Carlo (UppASD) it orders at 34 K, against 47 K in mean field. The Curie–Weiss temperature is +47 K for these classical spins.", "Magnons, by UppASD's linear spin-wave theory without anisotropy: their band is 7.5 meV wide, and the stiffness D of ħω = Dq² is 16 meV Å², the geometric mean of three principal values that run from 14 to 22. That is an exchange stiffness A of 0.35 pJ/m."]}, "run_times": {"this_property": ["r²SCAN single point, 12 runs (spin-polarised): from 10 s (36 atoms, 50 k-points) to 2.8 min (36 atoms, 48 k-points) on 16 vCPUs, summing to 12 min.", "UppASD, classical Heisenberg Monte Carlo temperature scan with the model's ground state and spin waves (2 spins and 12 couplings per cell, supercells of some thousands of spins): 15 s on 16 vCPUs (AMD EPYC).", "Together these used 3.2 vCPU-hours."]}}